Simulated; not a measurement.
{"formula": "MnTa3Se8", "space_group": "Imm2", "property": "magnetic ground state among collinear orders", "method": {"name": "r²SCAN+rVV10", "program": "dft", "known_error": "On metals of V to Ni other than oxides and halides in our tests, it told rightly whether a magnet has a net moment or is an antiferromagnet in 82 of 96, made strong magnets' net moments 14% too large on average, and gave moments to 13 of 22 that have no magnetic order. Its competing phases and elements may have used any of our builds. Put on one zero, their energies agreed within 0.13 meV per atom in nine of ten, but about one magnetic run in fifty ended in another state."}, "notes": ["The moments are spins alone, and a site's is that within a sphere whose radius is about 0.4 of its atom's shortest bond.", "A label such as Ta2 counts that element's sites, in the structure's order.", "The values with spin–orbit coupling rest on a further run, with no atom moved and the spins started along c. All the others leave it out.", "Moments that are too large can reverse the polarisation's sign, as they do in iron.", "In our tests, without rVV10, r²SCAN made most magnetic metals' net moments too large, a few by over half. A weak moment can be several times too large, and even a large one may not be real.", "Without a U, r²SCAN+rVV10 can turn an insulating sulfide or selenide with moments into a metal, as r²SCAN did GaV₄S₈ in our tests, though most such metals had no gap in HSE06 either."], "caution": "Some of these results are doubtful; see the notes after them.", "structure": {"cell": {"a": 3.446, "b": 25.531, "c": 5.936}, "sites": [["Mn", "2a", 0, 0, 0], ["Ta", "2b", 0, 0.5, 0.0188], ["Ta", "4d", 0, 0.2502, 0.0154], ["Se", "4d", 0, 0.0628, 0.3367], ["Se", "4d", 0, 0.1843, 0.6818], ["Se", "4d", 0, 0.315, 0.6812], ["Se", "4d", 0, 0.438, 0.3556]], "relaxed_in": "r²SCAN+rVV10", "starting_structure": "a calculated one, made by putting other elements into a structure from the Materials Project or the Crystallography Open Database and relaxing it with the learned potential PET-OMat"}, "values": {"magnetic_order": "ferrimagnetic", "kind_of_order_is_decided_in_this_method": true, "net_moment_μB_per_formula_unit": 1.29, "magnetisation_T": 0.058, "site_moments_μB": {"Mn": [2.89, -2.94], "Ta2": 0.34, "Se1": [0.08, -0.08]}, "spin_polarisation_at_fermi_level_percent": -20, "with_spin_orbit": {"sizes_of_spin_moments_μB": {"Mn": 2.91, "Ta": {"from": 0.01, "to": 0.33}}, "net_spin_moment_μB_per_formula_unit": 1.27}, "without_it_on_the_same_k_points": {"sizes_of_spin_moments_μB": {"Mn": 2.91, "Ta": {"from": 0.01, "to": 0.36}}, "net_spin_moment_μB_per_formula_unit": 1.38}, "list_of_orders": [{"order": "spins opposed in all of the Mn–Mn pairs at 3.46 Å and none at 5.95 Å (no moment on Ta)", "energy_meV_per_magnetic_atom": -9.1}, {"order": "spins opposed in all of the Mn–Mn pairs at 3.46 Å and all at 5.95 Å (0.1 μB on Ta)", "energy_meV_per_magnetic_atom": -8.9}, {"order": "spins opposed in none of the Mn–Mn pairs at 3.46 Å, all at 5.95 Å and all of the Mn–Ta2 pairs at 6.36 Å (0.4 μB on only half of the Ta)", "energy_meV_per_magnetic_atom": -5.4}, {"order": "parallel spins", "energy_meV_per_magnetic_atom": 0}]}, "ground_state": {"method": "r²SCAN+rVV10", "program": "dft", "energy_above_hull_meV_per_atom": 47}, "notes_on_the_results": {"notes": ["By their coarse meshes of k-points, the list's energies can be several meV off.", "The polarisation is averaged over about 0.1 eV, and is negative since it favours the minority spin.", "Spins are opposed in all of the Mn–Mn pairs at 3.45 Å.", "This is the lowest state found from 16 collinear starts. The list's distances and energies, per magnetic atom, are from rougher runs with fewer k-points, on the structure relaxed from parallel spins. The order that ends lowest has all of Mn–Mn at 3.46 Å, none at 5.95 Å and half of Mn–Ta2 at 6.36 Å opposed. With the two compared states relaxed and with the full k-points, this state lies 25 meV per magnetic atom below parallel spins. The list leaves out further states, from −4.6 up. The atoms that count as magnetic here are all of the Mn and 2/3 of the Ta.", "In its magnetic order, a distortion shifts atoms by up to 0.01 Å, which is averaged out in the structure that is given."]}}